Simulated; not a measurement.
{"material": "amorphous SiO₂/largely crystalline HfO₂ with an oxide layer of Ge, at 10.9×10¹⁴ cations/cm²", "family": "thinner and thicker dipole layers between amorphous silica and largely crystalline hafnia", "design": {"dopant": "Ge", "codopant": null, "share": 50, "cations": 12}, "added_cations_1e14_per_cm2": {"Ge": 10.88}, "method": "Learned potentials made this structure. NEP89 quenched the two films, and PET-MAD relaxed them, and then, with every mass set to 25 u, melted the middle of the stack at 5000 K, held it at 3200 K for 4.5 ps, cooled it to 1400 K in 9 ps and then to 100 K, and relaxed it. r²SCAN at 500 eV (PAW, Γ point, dipole correction) then relaxed it for up to 12 steps, towards 0.12 eV/Å. Atoms tagged 0 stayed where the potentials put them, and those tagged 2 moved as one body. The undoped stacks' and crystalline oxides' values were calculated beforehand in the DFT code, with the same PAW files. A threshold shift is the vacuum step of a blank, which is the same stack with a layer of HfO₂, less this stack's. The blank's layer has as many cations as this one. What HSE06 adds to the blank is taken from a blank with eight. No cell was tested for whether bonds still join the silica to the hafnia.", "check_against_measurements": "At this dose the method failed its check. With La, Al and Y, mean shifts from the blank were 0.37 V off, where predicting no shift gives 0.29, though the three came out in the measured order. From the stack with no layer, which wasn't the check's zero, they were 0.20 V off. The measured values were interpolated or scaled from other doses, and the other elements and quantities are unchecked at this one. No measured shift was compared for Ge.", "limits": "There is no silicon channel, gate metal or fixed charge, and the layer was put at the interface by hand. The potentials have no explicit long-range electrostatics. PET-MAD's energies favour large dipoles more than r²SCAN's do, so it probably exaggerates differences between layers. The slab's free faces can set its gap. The melt's height is fixed by an assumed volume for each oxide, which the added thickness mostly repeats.", "note": "This is one small glass. Its step scatters from glass to glass by 0.6 to 1.2 V, depending on the layer, so only the mean of many is a prediction. A state's shares are as the DFT code divides it among the atoms, and another division would give other shares.", "zero_of_the_shifts": "The blank only adds HfO₂ to HfO₂, which should shift nothing, yet its vacuum step lies 0.41 ± 0.05 V from that of the stack with no layer, for an unknown cause. So the zero of these shifts is unsure by about that much, and those from the blank were mostly more negative than the measured ones. This layer's mean shift is negative from the blank and positive from the stack with no layer, so the calculation doesn't show which way it moves a threshold.", "threshold_shift_of_all_cells_V": {"mean": -0.323, "standard_error": 0.074, "cells": 127, "mean_from_the_stack_with_no_layer": 0.088}, "r2SCAN": {"vacuum_step_hafnia_less_silica_eV": -1.585, "slab_gap_eV": 3.956, "highest_filled_state_shares": {"O": 0.96, "Si": 0.0, "Hf": 0.03, "Ge": 0.01}, "lowest_empty_state_shares": {"O": 0.58, "Si": 0.02, "Hf": 0.07, "Ge": 0.33}, "threshold_shift_V": 0.228, "largest_force_left_eV_per_angstrom": 0.106, "dopants": {"Ge": {"effective_coordination_number": 4.15, "oxygen_bond_angstrom": 1.763, "share_of_its_oxygens_on_Si": 0.32, "share_of_its_oxygens_on_Hf": 0.49}}, "Si_O_Si_bridges": 41, "oxygens_on_one_Si": 14, "O_O_bonds": 0}, "structure_from_the_learned_potentials": {"cell_angstrom": [10.5, 10.5, 30.0], "elements": "O Si O Si O O O Si Si Si Si O O O O O O O Si O O O O O O O O Si Si O O O Si Si Si Si O O O O O Si O Si Si O O Si O O O Si Si Si O O Si O O O O O O O O O O Si Si O O Si O O O O Hf O Hf O Hf O O O O O O O Hf O O O O Hf O Hf Hf Hf Hf Hf O O O O O O O O Hf Hf O O O O O O O O Hf Hf O O Hf O Hf O O Hf O Hf O Hf O O Hf O Hf O Hf Hf O Hf O O O O O O Ge O Ge O O O Ge Ge Ge O O Ge O O Ge O O Ge O O Ge O O O Ge O O O O O Ge Ge", "tags": "111000110111011110001100110111010010110011110001111000000001000001000001122112111111121221121221221122221211112111222112122222222112112122121122111111111111111111111111111111111111", "positions_angstrom": [[4.708, 5.069, 13.95], [4.631, 4.983, 15.574], [6.308, 2.455, 9.656], [8.991, 2.382, 6.229], [5.299, 9.043, 7.128], [9.316, 6.219, 5.143], [1.357, 2.978, 14.684], [8.169, 1.207, 14.025], [4.609, 7.704, 7.711], [1.577, 5.202, 11.111], [5.14, 2.344, 10.789], [2.116, 0.144, 10.447], [9.418, 9.768, 7.49], [0.263, 1.369, 11.68], [6.897, 5.701, 9.537], [0.242, 4.553, 11.798], [4.371, 5.105, 9.368], [3.86, 3.095, 8.016], [1.38, 1.75, 6.588], [6.755, 5.609, 5.135], [9.641, 2.072, 16.591], [4.88, 7.604, 9.312], [10.026, 8.776, 5.142], [5.055, 3.831, 5.876], [5.168, 3.646, 11.736], [8.627, 0.911, 9.731], [8.08, 2.36, 7.583], [5.413, 6.184, 9.945], [9.222, 4.634, 11.218], [8.053, 5.39, 12.03], [10.437, 7.407, 7.34], [6.694, 1.82, 14.308], [5.292, 5.45, 5.809], [2.692, 6.386, 6.16], [2.802, 1.068, 9.319], [8.342, 5.941, 8.768], [5.149, 6.19, 11.555], [9.458, 5.35, 9.751], [0.071, 2.704, 6.501], [8.96, 0.892, 5.524], [1.925, 4.498, 9.666], [1.348, 0.186, 11.87], [1.203, 6.793, 11.032], [0.135, 8.001, 11.255], [9.948, 10.167, 5.992], [8.339, 5.241, 7.328], [8.464, 3.611, 5.31], [7.436, 1.578, 8.851], [6.594, 8.032, 12.937], [9.312, 7.672, 12.14], [2.839, 4.977, 12.101], [4.161, 2.634, 6.494], [5.199, 0.071, 7.643], [8.218, 5.172, 5.709], [0.951, 0.298, 5.989], [2.693, 2.35, 5.822], [10.4, 7.28, 5.71], [2.547, 5.174, 7.253], [3.906, 0.121, 8.621], [10.293, 8.602, 9.775], [8.208, 7.57, 8.609], [5.4, 6.366, 7.176], [3.919, 6.022, 5.126], [6.625, 0.3, 8.35], [1.715, 1.569, 8.151], [3.613, 2.166, 10.239], [4.995, 1.237, 6.517], [9.597, 8.398, 8.34], [3.162, 4.442, 8.581], [3.12, 7.67, 7.054], [1.366, 6.71, 5.308], [4.44, 4.95, 12.359], [3.217, 6.316, 21.121], [2.014, 9.723, 24.87], [2.015, 6.226, 24.875], [7.648, 9.898, 17.572], [4.7, 4.665, 20.777], [2.012, 2.723, 24.871], [6.778, 9.481, 19.258], [0.503, 6.165, 21.052], [4.722, 1.007, 20.624], [9.474, 3.882, 18.781], [0.435, 2.698, 21.209], [5.734, 6.268, 21.292], [6.063, 4.644, 19.258], [4.419, 4.476, 22.861], [10.174, 7.888, 18.733], [9.668, 4.481, 22.86], [3.165, 7.974, 24.446], [3.245, 4.746, 19.283], [6.097, 8.047, 15.749], [9.672, 7.973, 22.861], [1.417, 2.615, 18.098], [3.161, 0.974, 24.443], [6.94, 0.976, 23.057], [10.083, 6.172, 17.194], [0.579, 9.724, 23.341], [5.83, 6.225, 23.345], [4.056, 8.28, 20.751], [9.742, 7.987, 20.706], [9.665, 0.98, 22.858], [1.694, 4.476, 23.056], [9.705, 9.728, 24.809], [9.703, 2.728, 24.811], [5.618, 9.596, 21.274], [9.707, 6.225, 24.817], [6.827, 0.921, 19.971], [0.379, 9.669, 21.186], [1.218, 8.823, 17.838], [9.574, 4.293, 20.748], [6.944, 4.477, 23.055], [9.951, 1.103, 19.382], [2.911, 1.094, 16.017], [8.484, 6.141, 20.334], [4.415, 0.975, 22.861], [7.266, 6.225, 24.874], [4.456, 9.726, 24.819], [10.118, 4.741, 15.872], [3.248, 3.246, 17.984], [8.41, 0.976, 24.443], [3.009, 2.104, 20.451], [4.456, 6.223, 24.814], [8.415, 7.974, 24.445], [1.699, 7.975, 23.055], [3.161, 4.473, 24.445], [7.263, 2.727, 24.872], [6.946, 7.974, 23.057], [5.826, 2.726, 23.345], [7.265, 9.724, 24.871], [8.574, 1.075, 20.919], [3.062, 10.019, 21.03], [5.827, 9.724, 23.346], [4.75, 9.727, 19.01], [8.303, 9.345, 20.595], [0.576, 2.726, 23.342], [8.22, 2.958, 21.127], [8.413, 4.476, 24.444], [1.69, 0.975, 23.054], [1.511, 0.881, 20.492], [0.578, 6.226, 23.345], [5.431, 2.791, 21.281], [3.717, 0.115, 17.504], [4.421, 7.981, 22.864], [4.453, 2.725, 24.813], [6.157, 7.564, 19.13], [2.436, 7.809, 19.322], [7.95, 6.126, 14.494], [3.694, 7.83, 14.13], [1.998, 6.12, 19.821], [2.128, 0.493, 13.257], [7.958, 6.878, 12.929], [4.013, 2.305, 13.783], [6.053, 5.366, 16.203], [1.132, 7.378, 16.243], [10.195, 2.416, 18.195], [5.4, 8.433, 14.175], [5.31, 1.184, 13.467], [3.088, 8.84, 16.735], [9.19, 2.48, 14.047], [9.1, 1.509, 11.277], [8.469, 10.401, 14.913], [8.635, 3.157, 11.079], [7.24, 6.688, 16.016], [8.208, 0.66, 12.495], [0.811, 9.19, 12.1], [8.854, 9.556, 16.379], [5.478, 1.053, 11.737], [8.867, 7.792, 16.141], [10.223, 3.115, 15.286], [2.058, 0.026, 18.607], [3.473, 5.992, 16.172], [10.472, 9.956, 16.832], [2.841, 7.483, 15.638], [5.041, 10.136, 14.237], [4.075, 3.633, 16.251], [4.47, 1.748, 18.431], [7.991, 6.128, 17.653], [0.979, 5.601, 18.467], [7.034, 6.056, 19.264], [2.52, 1.711, 14.447]]}, "structure_after_r2SCAN": {"cell_angstrom": [10.5, 10.5, 30.0], "elements": "O Si O Si O O O Si Si Si Si O O O O O O O Si O O O O O O O O Si Si O O O Si Si Si Si O O O O O Si O Si Si O O Si O O O Si Si Si O O Si O O O O O O O O O O Si Si O O Si O O O O Hf O Hf O Hf O O O O O O O Hf O O O O Hf O Hf Hf Hf Hf Hf O O O O O O O O Hf Hf O O O O O O O O Hf Hf O O Hf O Hf O O Hf O Hf O Hf O O Hf O Hf O Hf Hf O Hf O O O O O O Ge O Ge O O O Ge Ge Ge O O Ge O O Ge O O Ge O O Ge O O O Ge O O O O O Ge Ge", "tags": "111000110111011110001100110111010010110011110001111000000001000001000001122112111111121221121221221122221211112111222112122222222112112122121122111111111111111111111111111111111111", "positions_angstrom": [[4.965, 5.054, 13.919], [5.064, 5.001, 15.544], [6.382, 2.443, 9.67], [8.991, 2.382, 6.229], [5.299, 9.043, 7.128], [9.316, 6.219, 5.143], [1.668, 3.032, 14.48], [8.448, 1.404, 14.011], [4.609, 7.704, 7.711], [1.713, 5.224, 11.128], [5.221, 2.322, 10.804], [2.134, 0.156, 10.418], [9.418, 9.768, 7.49], [0.344, 1.34, 11.75], [6.913, 5.675, 9.531], [0.346, 4.653, 11.815], [4.37, 5.127, 9.355], [3.86, 3.095, 8.016], [1.38, 1.75, 6.588], [6.755, 5.609, 5.135], [10.161, 2.189, 16.448], [4.902, 7.611, 9.305], [10.026, 8.776, 5.142], [5.055, 3.831, 5.876], [5.265, 3.657, 11.693], [8.672, 0.857, 9.711], [8.08, 2.36, 7.583], [5.437, 6.188, 9.926], [9.354, 4.669, 11.168], [8.153, 5.309, 12.041], [10.437, 7.407, 7.34], [6.941, 1.876, 14.413], [5.292, 5.45, 5.809], [2.692, 6.386, 6.16], [2.828, 1.089, 9.311], [8.342, 5.941, 8.768], [5.227, 6.214, 11.537], [9.522, 5.45, 9.732], [0.071, 2.704, 6.501], [8.96, 0.892, 5.524], [1.97, 4.443, 9.703], [1.459, 0.174, 11.878], [1.424, 6.821, 10.946], [0.316, 7.993, 11.175], [9.948, 10.167, 5.992], [8.339, 5.241, 7.328], [8.464, 3.611, 5.31], [7.475, 1.551, 8.848], [6.879, 8.004, 12.898], [9.519, 7.557, 12.025], [2.962, 4.981, 12.133], [4.161, 2.634, 6.494], [5.199, 0.071, 7.643], [8.218, 5.172, 5.709], [0.951, 0.298, 5.989], [2.693, 2.35, 5.822], [10.4, 7.28, 5.71], [2.547, 5.174, 7.253], [3.906, 0.121, 8.621], [10.382, 8.602, 9.73], [8.208, 7.57, 8.609], [5.4, 6.366, 7.176], [3.919, 6.022, 5.126], [6.625, 0.3, 8.35], [1.715, 1.569, 8.151], [3.694, 2.129, 10.258], [4.995, 1.237, 6.517], [9.597, 8.398, 8.34], [3.162, 4.442, 8.581], [3.12, 7.67, 7.054], [1.366, 6.71, 5.308], [4.578, 4.959, 12.357], [4.028, 6.586, 20.881], [2.816, 9.979, 24.653], [2.817, 6.481, 24.657], [8.255, 10.168, 17.409], [5.379, 4.85, 20.556], [2.814, 2.978, 24.654], [7.454, 9.669, 19.103], [1.279, 6.458, 20.959], [5.446, 1.255, 20.369], [9.989, 4.045, 18.566], [1.28, 2.995, 20.972], [6.631, 6.365, 21.046], [6.69, 4.829, 19.054], [5.221, 4.731, 22.644], [10.806, 8.089, 18.558], [10.471, 4.737, 22.643], [3.967, 8.23, 24.229], [3.854, 4.932, 19.103], [6.577, 8.142, 15.738], [10.474, 8.229, 22.644], [1.927, 2.637, 18.184], [3.963, 1.229, 24.226], [7.742, 1.232, 22.84], [10.588, 6.284, 17.195], [1.381, 9.979, 23.124], [6.632, 6.481, 23.128], [4.669, 8.618, 20.539], [10.472, 8.28, 20.528], [10.468, 1.236, 22.641], [2.496, 4.731, 22.839], [10.507, 9.983, 24.592], [10.505, 2.984, 24.594], [6.316, 9.84, 21.055], [10.509, 6.481, 24.599], [7.487, 1.16, 19.763], [1.149, 9.925, 20.94], [1.812, 9.06, 17.636], [10.466, 4.579, 20.478], [7.746, 4.732, 22.838], [10.523, 1.268, 19.269], [3.234, 1.125, 15.948], [9.264, 6.353, 20.164], [5.217, 1.23, 22.644], [8.068, 6.48, 24.657], [5.258, 9.982, 24.601], [10.647, 4.901, 15.793], [3.785, 3.263, 18.005], [9.213, 1.231, 24.225], [3.759, 2.405, 20.088], [5.258, 6.478, 24.597], [9.217, 8.23, 24.228], [2.501, 8.23, 22.838], [3.964, 4.728, 24.228], [8.065, 2.983, 24.655], [7.748, 8.229, 22.84], [6.628, 2.982, 23.127], [8.067, 9.98, 24.654], [9.163, 1.348, 20.804], [3.758, 10.36, 20.811], [6.629, 9.98, 23.128], [5.397, 9.813, 18.803], [8.99, 9.57, 20.444], [1.378, 2.981, 23.124], [9.069, 3.242, 20.949], [9.215, 4.731, 24.227], [2.492, 1.23, 22.837], [2.172, 1.181, 20.146], [1.38, 6.482, 23.128], [6.16, 3.014, 21.073], [4.462, 0.185, 17.187], [5.223, 8.236, 22.646], [5.255, 2.98, 24.596], [6.924, 7.766, 18.957], [3.015, 8.02, 19.148], [8.456, 6.216, 14.492], [4.135, 7.807, 14.068], [2.697, 6.334, 19.671], [2.32, 0.48, 13.214], [8.21, 6.826, 12.9], [4.273, 2.299, 13.754], [6.502, 5.456, 16.062], [1.643, 7.451, 16.212], [10.68, 2.552, 18.045], [5.794, 8.469, 14.192], [5.606, 1.219, 13.495], [3.676, 8.896, 16.581], [9.386, 2.741, 14.006], [9.231, 1.537, 11.192], [8.978, 10.583, 14.764], [8.887, 3.183, 10.844], [7.722, 6.767, 16.008], [8.278, 0.899, 12.477], [0.934, 9.172, 12.083], [9.405, 9.7, 16.204], [5.621, 1.048, 11.763], [9.36, 7.939, 16.093], [10.581, 3.303, 15.141], [2.797, 0.171, 18.384], [3.92, 6.006, 16.185], [11.04, 10.114, 16.6], [3.32, 7.482, 15.593], [5.408, 10.182, 14.36], [4.557, 3.646, 16.243], [5.163, 1.792, 18.17], [8.537, 6.194, 17.556], [1.422, 5.643, 18.601], [7.664, 6.232, 19.335], [2.773, 1.702, 14.383]]}, "run_times": ["melt and quench of 2 cells with the learned potential PET-MAD, 64 runs (180 atoms): 3,212 to 9,440 s each on 4 vCPUs (AMD EPYC, Intel Xeon).", "r²SCAN relaxation, 128 runs (180 atoms): 86 to 940 s each on 16 vCPUs (AMD EPYC, Intel Xeon).", "HSE06 single point, 4 runs (180 atoms): 495 to 1,134 s each on 16 vCPUs (AMD EPYC)."]}